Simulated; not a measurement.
{"formula": "KCoO2", "space_group": "P4/nmm", "property": "refractive index and optical absorption", "method": {"name": "r²SCAN+U by independent particles, moved to HSE06's gap, without excitons, local fields, phonons or spin–orbit coupling", "program": "dft", "known_error": "We have no test on magnets, and in our tests on 54 other crystals with direct gaps over 1.2 eV, it missed the refractive index measured below the gap by 3% on average."}, "notes": ["In a magnet one shift for all transitions is crude, and those within an ion's own shell, which colour many such crystals, are missing.", "The onsets share the error of HSE06's gap. In our tests on 44 magnetic insulators of 3d metals, HSE06 missed the measured gap, mostly an edge of absorption, by 0.7 eV on average, and was usually too wide.", "The remaining notes are on the crystal's structure and ground state.", "In our tests on oxides, the gap in r²SCAN with a U missed measured ones by 0.5 eV on average, and was about as often too wide as too narrow.", "r²SCAN+U can choose the wrong magnetic order, or give one to a crystal that really has none."], "caution": "Some of these results are doubtful; see the notes after them.", "structure": {"origin_choice": 2, "cell": {"a": 3.796, "c": 7.925}, "sites": [["K", "2c", 0.25, 0.25, 0.3436], ["Co", "2c", 0.25, 0.25, 0.9087], ["O", "2a", 0.75, 0.25, 0], ["O", "2c", 0.25, 0.25, 0.6899]], "relaxed_in": "r²SCAN+U (U = 2.3 eV on Co)", "starting_structure": "a measured one from the Crystallography Open Database"}, "values": {"refractive_index_at_long_wavelengths": 1.93, "electronic_permittivity": 3.73, "refractive_index_at_589_nm": 2.01, "refractive_index_at_589_nm_by_polarisation": {"across c": 1.95, "along c": 2.13}, "birefringence_at_long_wavelengths": 0.172, "birefringence_at_589_nm": 0.187, "abbe_number": 14, "onset_of_direct_absorption_at_1_per_μm_eV": 3.32, "onset_above_band_gap_eV": 0.08, "onset_of_direct_absorption_at_10_per_μm_eV": 3.6, "direct_absorption_at_589_nm_per_μm": 0, "efficiency_of_an_ideal_solar_cell_0.5_μm_thick_by_direct_absorption_percent": 2.1}, "ground_state": {"method": "r²SCAN+U", "program": "dft", "energy_above_hull_meV_per_atom": 0, "magnetic_order": "antiferromagnetic", "kind_of_order_is_decided_in_this_method": false}, "notes_on_the_results": {"notes": ["Every transition is moved up by 1.37 eV, which makes the least direct gap 3.25 eV, as in HSE06. The band gap in HSE06 is 3.23 eV, and without phonons nothing is absorbed between the two.", "The transition across r²SCAN+U's least direct gap is forbidden or nearly so: its Kane energy 2|p|²/m is under 0.01 eV. The first transition at that point whose mean Kane energy is 1 eV or more lies 1.73 eV higher.", "Some polarisation reaches 1 per μm at 3.28 eV, and at 3.66 eV all of them do, a spread of 0.38 eV. By axis, it is first reached at 3.30 eV across c and 3.66 eV along c.", "Up to 10 eV, the mean ε₂, smoothed, has peaks of 5.0 at 4.5 eV, 5.8 at 5.3 eV and 4.1 at 7.0 eV.", "The order of its spins splits polarisations that the given structure makes alike, so the spread of the onsets is unsure, and the birefringence may owe something to that order.", "The remaining notes are on the crystal's structure and ground state.", "An atom of Co has a shortest bond of 1.73 Å, against 1.91 in the starting structure.", "The magnetic order is undecided, since the states that were compared may fill their orbitals differently."]}, "run_times": {"this_property": ["HSE06 single point with band energies (16 atoms, 32 k-points, bands at 1 k-point, spin-polarised): 34 s on 16 vCPUs (AMD EPYC).", "r²SCAN+U single point with independent-particle optics, 2 runs (16 atoms, 200 k-points, spin-polarised): 16 s (1 k-point for the optics, 44 empty bands) and 7.0 min (69 empty bands) on 16 vCPUs (AMD EPYC).", "Together these used 2.1 vCPU-hours."]}}